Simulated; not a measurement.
{"subject": "a clean grain boundary", "material": "Al (fcc)", "boundary": "Σ11 (77-1)/(-5-57)[1-10] asymmetric tilt boundary", "method": "Plane-wave PAW DFT in our DFT code, at 0 K, without vibrations or spin–orbit coupling. The cell is a periodic bicrystal of 70 atoms, with two equivalent boundaries about 14 Å apart. r²SCAN relaxed its atoms (to 0.01 eV/Å, from a shaken start in place of the program's test for saddles) and its third vector, with the other two held at r²SCAN's bulk lattice. The boundary's energy is the bicrystal's excess over the perfect crystal, on the same k-points in the plane. The work of separation is the energy to part one boundary into two faces in the same repeat, so it has no plastic work and no larger reconstruction. The faces are as the cut leaves them, and may keep part of the boundary. r²SCAN relaxed the faces on a coarser mesh, and their energy is on the bicrystal's. The values in PBEsol and RPBE are single points on r²SCAN's structures, scaled evenly to each method's own bulk volume. The bicrystal's mesh has 90 k-points, a Gaussian smearing of 0.15 eV is extrapolated to none, and the smooth cutoff's middle is 450 eV in r²SCAN, 450 eV in PBEsol and 450 eV in RPBE. The search for lower electronic states was on for these energies.", "search": "Potentials only proposed the structures. 742 trials, many with annealing, varied the grains' slide and the boundary's number of atoms, in repeats of up to 2 coincidence cells. Most ran on the learned potential NEP89, and the learned potential PET-MAD ranked the best. The first two searches, which were independent, ended on the same energy. r²SCAN relaxed 4 candidates, and this is the lowest that ended soundly, or the simplest within 0.003 J/m² plus 0.7% of it. The cut is the weakest that the potential found among 47 flat and wavy ones, with the two weakest compared in r²SCAN.", "lab_check": "This sort missed its lab check, of clean boundaries in metals. The median of three of our higher-energy boundaries stood for a polycrystal. The energies were measured hot, and ours are at 0 K. Works of separation are unchecked.", "our_tests": "These are of samples from all our crystals. Of 62 boundaries searched again, about three times as long and from other seeds, 4 fell by 3 to 5% in energy and no other by over 1%. In 30, grains 1.7 times as thick changed the energy by 1.3% on average (at most 6.5%), and the excess volume by 0.03 Å (10% of its mean). Relaxing 13 again, with no symmetry and the program's own tolerances and test for saddles, left 12 within 0.5%, while one grain of the other transformed. On six, VASP's r²SCAN was within 3% of our DFT code's in the work of separation, and in the energy within 4%, or 0.003 J/m² for a twin of 0.02.", "geometry": {"disorientation_deg": 50.5, "lower_grain's_directions": {"x": "[1-10]", "y": "[-1 -1 -14]"}, "r²SCAN_lattice_constants_A": [3.995, 3.995, 3.995], "in_series": ["the misorientation of the (113) twin, on other planes through [1-10], at 70.5° (the plane's inclination to (113))"]}, "boundary_energy_J_m2": {"r²SCAN": 0.544, "PBEsol": 0.462, "RPBE": 0.409}, "work_of_separation_J_m2": {"r²SCAN": 1.56, "PBEsol": 1.72, "RPBE": 1.29}, "agreement": "The methods agree on the sign of the boundary's energy, and span 25% of r²SCAN's value. The methods agree on the sign of the work of separation, and span 28% of r²SCAN's value.", "r²SCAN_form": {"about": "A bond joins atoms within 3.41 Å. An atom is disturbed if its nearest shells, of twelve or more atoms, lie, as a root mean square, over a tenth of the shortest bond from their places in either grain. A hole's radius is the distance from its middle to the nearest nucleus. Counts are for one boundary.", "excess_volume_A3_per_A2": 0.34, "repeat_in_coincidence_cells": 1, "repeat's_area_A2": 39.7, "the_boundary's_plane_is": "no mirror or glide plane", "disturbed_atoms_per_nm2": 27.7, "net_bonds_missing_per_nm2": 12.6, "bonds_cut_in_separation_per_nm2": 37.8, "shortest_distances_A": {"bicrystal": {"Al–Al": 2.6}, "bulk": {"Al–Al": 2.82}}, "roomiest_hole's_radius_A": {"bicrystal": 2.24, "bulk": 2.0}}, "r²SCAN_sites": {"about": "The 12 most disturbed of the boundary's unlike sites, and then the bulk's.", "columns": ["element", "height_over_the_boundary_A", "in_each_repeat", "bonds", "shortest_bond_A", "mean_bond_A", "voronoi_volume_A3"], "rows": [["Al", -0.29, 1, 11, 2.68, 2.82, 16.5], ["Al", -0.2, 1, 12, 2.82, 2.93, 18.0], ["Al", -1.26, 1, 11, 2.81, 2.87, 17.7], ["Al", 0.58, 1, 12, 2.74, 2.84, 16.2], ["Al", 1.15, 1, 10, 2.6, 2.8, 17.4], ["Al", -1.25, 1, 10, 2.6, 2.75, 16.2], ["Al", 1.94, 1, 11, 2.68, 2.77, 15.5], ["Al", 1.95, 1, 11, 2.79, 2.87, 17.9], ["Al", 1.21, 1, 12, 2.79, 2.9, 17.3], ["Al", -1.67, 1, 11, 2.75, 2.85, 17.2], ["Al", -2.63, 1, 11, 2.73, 2.82, 16.8], ["Al", -2.16, 1, 12, 2.76, 2.85, 16.4], ["Al", "bulk", null, 12, 2.82, 2.82, 15.9]]}, "r²SCAN_other_forms": [{"repeat_in_coincidence_cells": 1, "boundary_energy_J_m2": 0.591, "excess_volume_A3_per_A2": 0.38}, {"repeat_in_coincidence_cells": 1, "boundary_energy_J_m2": 0.599, "excess_volume_A3_per_A2": 0.36}], "r²SCAN_structure": {"about": "The relaxed bicrystal, in Cartesian Å. One boundary lies at z = 14.40, and the other at about 1.", "cell": [[2.825, 0.0, 0.0], [-1.412, 14.052, 0.0], [1.317, 5.813, 28.79]], "atoms": ["Al 0.73 4.08 0.20", "Al 2.14 1.68 0.98", "Al 0.73 11.79 1.07", "Al 2.13 5.62 2.03", "Al -0.68 9.52 2.03", "Al -0.69 13.71 2.45", "Al 0.72 3.40 2.93", "Al 0.72 7.51 3.40", "Al 0.72 11.45 3.75", "Al 2.13 1.36 4.14", "Al 2.13 5.28 4.68", "Al 2.13 9.35 4.95", "Al -0.70 13.28 5.33", "Al 0.71 3.17 5.80", "Al 0.71 7.18 6.18", "Al 0.71 11.18 6.57", "Al 0.71 15.10 6.98", "Al 2.12 5.02 7.44", "Al 2.12 9.03 7.74", "Al -0.71 13.01 8.19", "Al 0.70 2.87 8.60", "Al 0.70 6.88 8.99", "Al 0.70 10.88 9.37", "Al 0.70 14.82 9.84", "Al 2.11 4.71 10.22", "Al 2.11 8.77 10.49", "Al 2.11 12.70 11.03", "Al 0.70 2.60 11.43", "Al 0.69 6.54 11.77", "Al 0.69 10.65 12.24", "Al 0.69 14.39 12.72", "Al 2.10 4.53 13.14", "Al 2.10 8.44 13.14", "Al 2.09 16.32 14.11", "Al 2.10 12.38 14.19", "Al 0.68 9.98 14.97", "Al 2.08 7.45 15.55", "Al 0.67 5.05 15.60", "Al 0.67 16.79 16.34", "Al 2.08 14.38 16.34", "Al 0.67 12.01 16.81", "Al 2.08 9.58 17.38", "Al 0.66 7.14 17.87", "Al 2.08 4.77 18.16", "Al 2.08 16.37 18.65", "Al 0.66 13.98 18.85", "Al 2.08 11.58 19.29", "Al 0.66 9.16 19.79", "Al 2.07 6.74 20.26", "Al 3.49 4.34 20.58", "Al 0.66 15.95 20.99", "Al 2.07 13.55 21.30", "Al 0.66 11.14 21.74", "Al 2.07 8.73 22.22", "Al 3.48 6.31 22.66", "Al 0.66 17.97 22.97", "Al 2.07 15.53 23.38", "Al 0.66 13.12 23.70", "Al 2.07 10.71 24.17", "Al 3.48 8.28 24.67", "Al 2.07 5.89 25.11", "Al 2.06 17.55 25.32", "Al 0.65 15.09 25.80", "Al 2.07 12.72 26.09", "Al 3.47 10.28 26.58", "Al 2.06 7.85 27.15", "Al 2.06 19.54 27.62", "Al 0.65 17.13 27.62", "Al 2.06 14.82 28.36", "Al 0.65 12.41 28.41"]}, "run_times": ["search for the boundary's low forms, on the learned potential NEP89 (in LAMMPS) and the learned potential PET-MAD, 2 runs: 286 to 389 s each on 16 vCPUs (AMD EPYC, Intel Xeon).", "r²SCAN relaxation of the bulk, in our DFT code (1 atoms): 8 s on 16 vCPUs (AMD EPYC).", "r²SCAN relaxation of one form of the boundary, with single points of it and of the perfect crystal, in our DFT code, 4 runs (69 to 73 atoms): 78 to 371 s each on 16 vCPUs (AMD EPYC, Intel Xeon).", "r²SCAN single points of the bicrystal and the perfect crystal, in our DFT code, 3 runs (37 to 70 atoms): 189 to 932 s each on 16 vCPUs (AMD EPYC, Intel Xeon).", "search for the weakest cut, on the learned potential PET-MAD (70 atoms): 72 s on 16 vCPUs (AMD EPYC).", "r²SCAN relaxation and single point of the cleaved cell, in our DFT code, 2 runs (70 atoms): 189 to 227 s each on 16 vCPUs (AMD EPYC).", "PBEsol relaxation of the bulk, in our DFT code (1 atoms): 8 s on 16 vCPUs (AMD EPYC).", "PBEsol single points of the bicrystal and the perfect crystal, in our DFT code (70 atoms): 147 s on 16 vCPUs (Intel Xeon).", "PBEsol single point of the cleaved cell, in our DFT code (70 atoms): 128 s on 16 vCPUs (AMD EPYC).", "RPBE relaxation of the bulk, in our DFT code (1 atoms): 9 s on 16 vCPUs (AMD EPYC).", "RPBE single points of the bicrystal and the perfect crystal, in our DFT code (70 atoms): 90 s on 16 vCPUs (AMD EPYC).", "RPBE single point of the cleaved cell, in our DFT code (70 atoms): 126 s on 16 vCPUs (AMD EPYC)."]}